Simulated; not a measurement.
{"formula": "La4RuAu3", "space_group": "Pm", "property": "relaxed structure and formation energy", "method": {"name": "r²SCAN", "program": "our DFT code", "known_error": "On alloys and other crystals with few anions or none in our tests, it missed measured formation enthalpies by 0.05 eV per atom and volumes by 1.5% on average. Its competing phases and elements may have used any of our builds. Put on one zero, their energies agreed within 0.13 meV per atom in nine of ten, but about one magnetic run in fifty ended in another state."}, "notes": ["A learned potential took the relaxation's first steps, and DFT finished it. No distortion of lower symmetry was looked for, except any that an order of spins or orbitals brings, so the crystal may be unstable against one.", "The values with spin–orbit coupling rest on a further run, with no atom moved. All the others leave it out. In our tests on six compounds, our DFT code and VASP differed by 0.01 eV per atom on average in the coupling's effect on the formation energy.", "The hull is built from a list of measured and predicted phases of these elements, in the same method. Most of those were relaxed by a learned potential and then loosely by DFT, which in a few left the potential's cell as it was.", "In our tests the cohesive energies of 22 transition metals missed by 0.4 eV per atom on average, and a compound carries its elements' errors in proportion.", "The states at the Fermi level are averaged over about 0.1 eV.", "A label such as La1 counts that element's sites, in the structure's order.", "The formation energy is relative to double hcp La, hcp Ru and fcc Au.", "Our list of phases has no other structure of this formula, so none was compared."], "structure": {"cell": {"a": 5.834, "b": 4.782, "c": 7.696, "beta": 92.89}, "sites": [["La", "1a", 0, 0, 0], ["La", "1a", 0.2498, 0, 0.5225], ["La", "1b", 0.5003, 0.5, 0.8651], ["La", "1b", 0.7194, 0.5, 0.3887], ["Ru", "1a", 0.6366, 0, 0.6453], ["Au", "1a", 0.5164, 0, 0.1508], ["Au", "1b", -0.0076, 0.5, 0.7376], ["Au", "1b", 0.2104, 0.5, 0.2261]], "relaxed_in": "r²SCAN", "before_relaxation": {"source": "a guess, made by putting other elements into another crystal's structure, and relaxing or resizing it with learned potentials", "space_group": "Pm", "cell": {"a": 5.947, "b": 4.628, "c": 7.668, "beta": 92.79}, "sites": [["La", "1a", 0, 0, 0], ["La", "1a", 0.2528, 0, 0.5183], ["La", "1b", 0.5111, 0.5, 0.8655], ["La", "1b", 0.7264, 0.5, 0.3928], ["Ru", "1a", 0.6573, 0, 0.6526], ["Au", "1a", 0.5219, 0, 0.1518], ["Au", "1b", 0.004, 0.5, 0.7347], ["Au", "1b", 0.2123, 0.5, 0.2259]]}}, "values": {"formation_energy_eV_per_atom": -0.747, "energy_above_hull_meV_per_atom": 0, "cohesive_energy_eV_per_atom": 4.78, "band_gap_eV": 0.0, "states_at_fermi_level_per_eV_per_atom": 0.76, "unenhanced_sommerfeld_coefficient_mJ_per_K2_per_mol_of_atoms": 1.79, "density_g_per_cm3": 9.66, "volume_Å3_per_atom": 26.81, "magnetic_order": "none", "formation_energy_with_spin_orbit_eV_per_atom": -0.762, "band_gap_with_spin_orbit_eV": 0.0, "states_at_fermi_level_with_spin_orbit_per_eV_per_atom": 0.72, "dimensions_of_bonding": 3, "is_polar": true, "nearest_neighbours_Å": {"La–Ru": 2.4, "La–Au": 3.05, "Au–Au": 3.06}, "neighbours": {"La1": "6 Au (1 at 3.10, 2 at 3.13 and 3 at 3.17 Å), 1 Ru at 3.37 Å and 5 La (2 at 3.87, 2 at 3.95 and 1 at 4.02 Å)", "La2": "1 Ru at 2.40 Å, 5 Au (2 at 3.30, 2 at 3.31 and 1 at 3.32 Å) and 7 La at 3.80 to 4.02 Å [1 more Ru at 3.75 Å]", "La3": "2 Ru at 3.06 Å, 5 Au at 3.07 to 3.32 Å and 7 La at 3.80 to 3.95 Å", "La4": "5 Au at 3.05 to 3.20 Å, 2 Ru at 3.15 Å and 5 La (2 at 3.82, 1 at 3.94 and 2 at 4.00 Å)", "Ru": "6 La (1 at 2.40 and 5 at 3.06 to 3.37 Å) and 2 Au at 3.22 Å", "Au1 and Au3": "2 Au at 3.06 Å and 7 La at 3.10 to 3.32 Å", "Au2": "7 La at 3.05 to 3.31 Å and 2 Ru at 3.22 Å"}, "lowest_mixture_of_other_formulas": [{"formula": "LaAu", "space_group": "Cmcm", "share_of_atoms": 0.75, "formation_energy_eV_per_atom": -0.9, "structure_is_from": "the Materials Project"}, {"formula": "LaRu", "space_group": "P6_3/mmc", "share_of_atoms": 0.25, "formation_energy_eV_per_atom": -0.244, "structure_is_from": "OQMD"}], "energy_above_that_mixture_meV_per_atom": -11}, "notes_on_the_results": {"notes": ["The relaxed crystal is itself among the listed phases, one built by analogy with a form of La₄AgAu₃.", "No lower state came from starting with parallel or opposed spins."]}, "run_times": {"relaxation_and_ground_state": ["The learned potential PET-MAD, first guess at the structure, which DFT may not use (8 atoms): 17 s on 4 vCPUs (AMD EPYC).", "Our DFT code, r²SCAN single point, 9 runs (8 atoms): from 19 s (168 k-points, light settings) to 44 s (144 k-points, spin-polarised, light settings) on 4 vCPUs (AMD EPYC), summing to 4.6 min.", "Our DFT code, r²SCAN single point, 5 runs: from 19 s (8 atoms, 420 k-points) to 38 s (16 atoms, 90 k-points, spin-polarised, light settings) on 16 vCPUs (AMD EPYC), summing to 2.4 min.", "Our DFT code, r²SCAN relaxation (8 atoms, 180 k-points, 6 steps): 23 s on 16 vCPUs (AMD EPYC).", "Our DFT code, r²SCAN single point with band energies (8 atoms, 200 k-points, bands at 304 k-points): 23 s on 16 vCPUs (AMD EPYC).", "Our DFT code, r²SCAN single point with density of states (8 atoms, 90 k-points, 720-point k-mesh for the density of states): 13 s on 16 vCPUs (AMD EPYC).", "Our DFT code, r²SCAN+SOC single point with density of states (8 atoms, 90 k-points, 720-point k-mesh for the density of states): 54 s on 16 vCPUs (AMD EPYC).", "Together these used 87 vCPU-minutes."]}}